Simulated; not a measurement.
{"title": "Dissociative adsorption, on bare Ru(0001): GaMe₃ dissociates at its bond to Me", "sort": "dissociative adsorption", "process": "Steps of this sort occur in chemical vapour and atomic layer deposition. These molecules and this surface are one of many combinations that were calculated for comparison, and need not be a working process.", "equation": "GaMe₃ → GaMe₂* + Me*", "notation": "A star marks what is bound to the surface. Me is methyl.", "surface": "bare Ru(0001)", "molecules": ["GaMe₃, trimethylgallium (TMGa)"], "series": [{"series": "on several surfaces: GaMe₃ dissociates at its bond to Me", "what_changes": "the surface", "here": "bare Ru(0001)"}, {"series": "on bare Ru(0001): MMe₃ dissociates at its bond to Me", "what_changes": "the central atom M", "here": "Ga"}], "method": {"slab": "The slab was cut from the bulk crystal, with 4 atomic layers. The lowest 2 are held at the bulk's places. The cell has r²SCAN+rVV10's own lattice constants. For this record DFT relaxed all but the 32 held atoms of the slab's 64 (Ru₆₄), in a periodic cell of 10.79 by 10.79 Å at 120° (1.01 nm²) that is 25 Å high.", "dft": "Plane-wave PAW DFT in our DFT code, with a cutoff of 510 eV (around which the plane waves fade out), a 3×3 mesh of k-points shifted from Γ by 0.5 and 0.5 of a step, Gaussian smearing of 0.2 eV and a dipole correction. Each gas is one molecule in a box, at the same cutoff. Structures were converged on r²SCAN+rVV10's own forces, to 0.03 eV/Å unless a doubt says otherwise, by our optimiser, in which a learned potential only chooses the next point. Each energy is then a single point with a search for lower electronic states, magnetic ones included. The values in rev-vdW-DF2 and RPBE are such single points on r²SCAN+rVV10's structures, and not those methods' own minima or saddles. RPBE has no dispersion term, so can put a state that dispersion binds, as it does a large adsorbed molecule, far too high.", "search": "Paths were searched with the potential PET-MAD (PET-MAD-S 1.6, learned from r²SCAN without spin), with D3(BJ) added. From 6 choices of reacting atoms it relaxed 218 poses with the bonds half made, tried to climb from 30 of them to saddles, and drove the bonds from 20 other starts, and found 20 paths, repeats included. The choices were of these sorts: over one Ru atom; with the molecule's Ga brought to a Ru atom bonded to nine Ru, and its C to a Ru atom bonded to nine Ru. A second learned potential made 87 further searches for saddles and relaxed 200 poses of the adsorbed gas. One of the lowest paths was then tried in DFT. A lower path, or another reaction altogether, may exist. Any barrier between the gas and the path's start wasn't searched for in DFT.", "zero_point_terms": "They are harmonic, from the vibrations of 14 atoms at and around the reacting bonds, with all the others held. Each is for r²SCAN+rVV10's own states, and needn't suit a method whose value is between others."}, "known_errors": ["This sort of step missed our check against measurements. Against 10 barriers from the gas to the dissociation of H₂, CH₄ and NH₃ on elemental metals, derived from experiments, r²SCAN+rVV10 was off by 0.34 eV on average (55% of their mean size), and too low in 9. Of 24 differences over 0.3 eV between those cases, r²SCAN+rVV10 had the right sign in 24, and was off by 0.26 eV (35%) on average. Most of the references are for a rigid face, where ours relaxes. That of H₂ on Ru is on the way in from the gas, where ours is a later saddle. No precursor was checked.", "In 97 random steps of this kind, searched with one potential, a second search with twice the tries found a path more than 0.1 eV lower, or one with no barrier, in 16, where barriers averaged 0.9 eV. Three slower ones hadn't ended, and neither search can find a mechanism that wasn't among its routes.", "On our structures, mostly of non-metals, VASP's single points repeated 133 of r²SCAN+rVV10's barriers to 0.008 eV on average (1% of their mean size), and 159 reaction energies to 0.012 eV (1%). A finer k-mesh moved such values by under 0.01 eV on average (under 1%), and by 0.17 eV at most.", "Energies are electronic ones, extrapolated to no smearing, with no zero-point, thermal or entropy terms and no spin–orbit coupling. They hold for this slab and coverage, and the slab's size wasn't varied for this case."], "doubts": ["Some of these results are doubtful; see the notes after them."], "reacting_bonds": {"site_and_mechanism": "over one Ru atom", "bonds_to_break": ["Ga65–C70"], "pairs_that_the_search_drew_together": ["Ga65–Ru55", "C70–Ru55"]}, "outcome": "No barrier was found along this path. DFT followed it downhill to the reacted state. It starts 0.51 eV below the reactants apart, with the gas's nearest atom 3.6 Å from one of the surface's.", "values": [{"quantity": "barrier from the path's start to its end", "definition": "No saddle was found, in r²SCAN+rVV10. The other methods didn't test that.", "eV": {"r²SCAN+rVV10": 0.0}}, {"quantity": "reaction energy, with further reactions", "definition": "The energy of the path's end less that of the reactants apart. It's negative where the step releases energy. The product is the minimum in which this path ends, and may not be the lowest. It isn't that of the equation as written, since other bonds have changed too (in the path's end, Ru50–Ga65, Ru54–Ga65, Ru54–C66 and Ru58–C66 formed, and Ga65–C66 parted).", "eV": {"r²SCAN+rVV10": -3.04, "rev-vdW-DF2": -2.65, "RPBE": -1.03}, "agreement": "The slab's 2 methods with dispersion agree on the sign, and span 0.39 eV, or 13% of r²SCAN+rVV10's value. RPBE, without dispersion, has the same sign as r²SCAN+rVV10.", "zero_point_term_to_add_eV": {"r²SCAN+rVV10": -0.02}}, {"quantity": "reaction energy to the lowest product found", "definition": "The same equation's energy, to the lowest product of a separate search over sites and conformers, which a learned potential proposed and DFT relaxed. No path to that product was calculated. This case's series take this value. Its route or site, before it relaxed: over one Ru atom. In it Ga65 is bonded to C74, C70, Ru54, Ru50 and Ru49; C66 is bonded to H67, H68, H69, Ru60, Ru56 and Ru55.", "eV": {"r²SCAN+rVV10": -2.55, "rev-vdW-DF2": -2.24, "RPBE": -0.87}, "agreement": "The slab's 2 methods with dispersion agree on the sign, and span 0.31 eV, or 12% of r²SCAN+rVV10's value. RPBE, without dispersion, has the same sign as r²SCAN+rVV10."}], "states": {"about": "All of these are r²SCAN+rVV10's, unless a key names another method. An atom's number is its place in the cell, and a bonded neighbour is any atom within about 1.3 times the sum of the covalent radii, which at a saddle can be a mere contact. Energies count from the surface before the step, with any arriving gas far away. Where a molecule has no bound empty level, its LUMO is a state of its box. A d band's centre is taken from 10 eV below the Fermi level to 5 eV above. The dipole is the whole cell's, and is positive where its positive end is on top.", "in_order": [{"state": "the surface before the step", "is": "a minimum", "bonded_neighbours_Å": {"Ru55": "9 Ru at 2.57 to 2.70"}, "bader_charges_e": {"Ru55": -0.06}, "work_function_eV": 5.15, "d_band_centres_from_the_fermi_level_eV": {"Ru55": -1.65}, "dipole_e_Å": 0.02}, {"state": "the arriving gas", "is": "a molecule of GaC₃H₉", "lengths_Å": {"Ga65–C70": 1.96}, "bonded_neighbours_Å": {"Ga65": "C66 1.96, C70 1.96, C74 1.96", "C70": "H73 1.09, H72 1.09, H71 1.09, Ga65 1.96"}, "bader_charges_e": {"Ga65": 1.31, "C70": -0.41}, "homo_lumo_gap_eV": {"r²SCAN+rVV10": 5.43}}, {"state": "the path's start", "is": "no minimum, but the point from which DFT's free relaxation began, as the potential's search placed it", "energy_eV": -0.51, "lengths_Å": {"Ga65–C70": 1.97, "Ga65–Ru55": 4.12, "C70–Ru55": 3.9}}, {"state": "the path's end", "is": "a minimum", "energy_eV": -3.04, "lengths_Å": {"Ga65–C70": 3.02, "Ga65–Ru55": 2.62, "C70–Ru55": 2.18}, "bonded_neighbours_Å": {"Ru55": "C70 2.18, 9 Ru at 2.60 to 2.86, Ga65 2.62", "Ga65": "C74 1.95, Ru50 2.40, Ru55 2.62, Ru54 2.62", "C70": "H71 1.09, H72 1.10, H73 1.16, Ru55 2.18, Ru60 2.34"}, "bader_charges_e": {"Ru55": 0.04, "Ga65": 0.72, "C70": -0.33, "sum over the atoms from the gas": -0.29}, "work_function_eV": 4.32, "dipole_e_Å": 0.47, "other_bonds_since_the_reactants": "Ru50–Ga65, Ru54–Ga65, Ru54–C66, Ru58–C66, Ru58–H67, Ru60–C70 and Ru60–H73 formed, and Ga65–C66 parted"}]}, "structures": {"about": "Positions in Å of the reacting groups and the atoms that hold them, with the vacuum along +z. The slab is periodic in its plane, so two bonded atoms may be printed a cell apart. The minima and saddles are r²SCAN+rVV10's.", "the path's start": "Ru50 0.00 3.12 12.31; Ru54 2.69 3.12 12.31; Ru55 1.34 5.45 12.31; Ru58 5.39 3.12 12.31; Ru60 2.69 7.79 12.31; Ga65 1.75 4.55 16.32; C66 3.71 4.42 16.32; H67 4.07 3.57 15.73; H68 4.03 4.23 17.36; H69 4.20 5.33 15.97; C70 0.86 6.29 16.09; H71 0.63 6.66 17.10; H72 -0.10 6.20 15.56; H73 1.48 7.04 15.59; C74 0.70 2.99 16.89; H75 -0.34 3.25 17.12; H76 0.69 2.21 16.12; H77 1.15 2.55 17.78", "the path's end": "Ru50 -0.07 3.08 12.29; Ru54 2.78 3.11 12.42; Ru55 1.37 5.54 12.41; Ru58 5.38 3.12 12.32; Ru60 2.69 7.78 12.32; Ga65 1.07 3.75 14.30; C66 4.02 3.22 14.21; H67 5.17 3.07 14.21; H68 3.72 2.40 14.87; H69 3.92 4.16 14.76; C70 1.88 6.66 14.20; H71 2.52 6.07 14.87; H72 0.98 6.95 14.75; H73 2.47 7.66 14.20; C74 1.21 3.86 16.24; H75 0.44 4.53 16.62; H76 1.04 2.87 16.66; H77 2.19 4.22 16.56"}, "notes_on_the_results": {"doubts": ["By the path's end, Ru50–Ga65, Ru54–Ga65, Ru54–C66 and Ru58–C66 formed, and Ga65–C66 parted too. The equation doesn't show that, and the energies include it."]}, "run_times": ["search for the step's paths with the learned potential PET-MAD and D3(BJ) (77 atoms): 1,362 s on 16 vCPUs (Intel Xeon).", "first guesses at the step's saddles with the learned potential PET-MAD and D3(BJ) (77 atoms): 246 s on 16 vCPUs (Intel Xeon).", "searches for saddles and their ends with a learned potential, and not DFT, 2 runs (77 atoms): 36 to 61 s each on one shared H100.", "relaxations with a learned potential, and not DFT, 2 runs (77 atoms): 48 to 54 s each on one shared H100.", "checks of the proposed structures with the learned potential PET-MAD and D3(BJ) (77 atoms): 52 s on 8 vCPUs (Intel Xeon).", "r²SCAN+rVV10 relaxation in our DFT code, with the learned potential PET-MAD choosing the steps, 7 runs (64 to 77 atoms): 105 to 1,572 s each on 16 vCPUs (AMD EPYC, AMD EPYC 9755, Intel Xeon, Intel Xeon 6975P-C).", "r²SCAN+rVV10 single point in our DFT code, with a search for lower electronic states, 9 runs (64 to 77 atoms): 532 to 1,470 s each on 16 vCPUs (AMD EPYC, AMD EPYC 9755, Intel Xeon).", "r²SCAN+rVV10 relaxation of a molecule in our DFT code, with the learned potential PET-MAD choosing the steps (13 atoms): 26 s on 8 vCPUs (AMD EPYC).", "r²SCAN+rVV10 single point of a molecule in our DFT code, with a search for lower electronic states (13 atoms): 27 s on 8 vCPUs (AMD EPYC).", "r²SCAN+rVV10 search for saddles and their ends in our DFT code, with the learned potential PET-MAD choosing the steps (77 atoms): 1,563 s on 16 vCPUs (Intel Xeon).", "search for the lowest product with the learned potential PET-MAD and D3(BJ) (77 atoms): 483 s on 16 vCPUs (AMD EPYC).", "rev-vdW-DF2 single point in our DFT code, with a search for lower electronic states, 3 runs (64 to 77 atoms): 277 to 371 s each on 16 vCPUs (AMD EPYC, Intel Xeon).", "RPBE single point in our DFT code, with a search for lower electronic states, 3 runs (64 to 77 atoms): 264 to 519 s each on 16 vCPUs (AMD EPYC, Intel Xeon 6975P-C).", "rev-vdW-DF2 single point of a molecule in our DFT code, with a search for lower electronic states (13 atoms): 32 s on 8 vCPUs (Intel Xeon).", "RPBE single point of a molecule in our DFT code, with a search for lower electronic states (13 atoms): 15 s on 8 vCPUs (AMD EPYC).", "r²SCAN+rVV10 force constants by finite differences in our DFT code, 2 runs (64 to 77 atoms): 195 to 4,003 s each on 16 vCPUs (AMD EPYC, Intel Xeon).", "r²SCAN+rVV10 force constants by finite differences in our DFT code (13 atoms): 409 s on 8 vCPUs (Intel Xeon)."]}